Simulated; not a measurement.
{"formula": "HgCd4Se5", "space_group": "R3m", "property": "surface energy and band edges", "of": {"face": "(0 1 -1 20)", "terminations": ["HgCd4Se5, with HgCd4Se5 at 2.16 Å beneath it as cut", "HgCd4Se5, with HgCd4Se5 at 2.16 Å beneath it as cut"]}, "method": {"name": "r²SCAN+rVV10 on a slab, with HSE06 for the band edges that are marked so", "program": "dft", "known_error": "In our tests on ten faces, ionisation energies were on average 0.4 eV off in HSE06 and 0.8 in r²SCAN, and up to 1.1 and 1.7 too low (MgO), and seven faces' affinities 0.3 and 0.4 eV off on average, and up to 0.9 and 1.2; the surface energy is untested."}, "notes": ["The cut breaks 6.1 Cd–Se (2.64 to 2.65 Å) and 1.5 Hg–Se (2.66 Å) bonds per nm², for the two new faces together.", "The slab's two sides end in the same planes, but their atoms may lie differently, so its energy and stress are their means, and any pair of numbers has one for each.", "The slab is bare and stoichiometric. A learned potential (PET-OMat) chose its cut and starting positions, from which r²SCAN+rVV10 relaxed it, with its middle held. A reconstruction may have been missed.", "The values leave out spin–orbit coupling."], "caution": "The crystal's structure or ground state is in some doubt; see the notes after the results.", "values": {"mean_surface_energy_J_per_m2": 0.44, "ionisation_energy_eV": [5.78, 5.79], "electron_affinity_eV": [5.3, 5.31], "ionisation_energy_hse06_eV": [6.04, 6.06], "electron_affinity_hse06_eV": [5.07, 5.08], "mean_tensile_surface_stress_averaged_over_directions_N_per_m": 0.3, "outer_atoms_move_out_from_slab_middle_A": [{"Se": 0.21, "Cd": -0.54, "Hg": -0.53}, {"Se": 0.21, "Cd": -0.54, "Hg": -0.58}]}, "structure": {"cell": {"a": 4.322, "c": 52.879}, "sites": [["Hg", "3a", 0, 0, 0], ["Cd", "3a", 0, 0, 0.1997], ["Cd", "3a", 0, 0, 0.4], ["Cd", "3a", 0, 0, 0.5995], ["Cd", "3a", 0, 0, 0.7999], ["Se", "3a", 0, 0, 0.0503], ["Se", "3a", 0, 0, 0.2497], ["Se", "3a", 0, 0, 0.45], ["Se", "3a", 0, 0, 0.6494], ["Se", "3a", 0, 0, 0.8499]], "relaxed_in": "r²SCAN+rVV10", "starting_structure": "a calculated one from the Alexandria database", "slab": {"atoms": 80, "thickness_A": 17.3, "surface_cell": {"a": 4.32, "b": 30.55, "gamma": 90.0}}}, "ground_state": {"method": "r²SCAN+rVV10", "program": "dft", "energy_above_hull_meV_per_atom": 7, "magnetic_order": "none"}, "notes_on_the_results": {"notes": ["The remaining notes are on the crystal's structure and ground state.", "In r²SCAN+rVV10, a gap as narrow as this crystal's is often half the real one, or less."]}, "run_times": {"this_property": ["The learned potential PET-OMat, first guess at the structure, which DFT may not use (10 atoms): 9 s on 4 vCPUs (AMD EPYC).", "The learned potential PET-OMat, screening and relaxations of candidate slabs, 4 runs (at most 128 atoms): from 32 s (1 face) to 4.1 min (14 faces) on 16 vCPUs, summing to 9.1 min.", "r²SCAN+rVV10 relaxation in a fixed cell, 4 runs (6 k-points, cell with vacuum): from 69 s (50 atoms, 4 steps) to 3.3 min (80 atoms, 7 steps) on 16 vCPUs (AMD EPYC), summing to 8.1 min.", "r²SCAN+rVV10 single point, 20 runs: from 14 s (10 atoms, 112 k-points) to 10 min (100 atoms, 28 k-points, cell with vacuum) on 16 vCPUs (AMD EPYC), summing to 42 min.", "r²SCAN+rVV10 single point, 3 runs (10 atoms): from 27 s (128 k-points) to 41 s (140 k-points) on 4 vCPUs (AMD EPYC), summing to 1.7 min.", "r²SCAN+rVV10 single point with band energies, 2 runs (80 atoms, cell with vacuum): 5.2 min (8 k-points, bands at 17 k-points) and 5.3 min (7 k-points, bands at 15 k-points) on 16 vCPUs (AMD EPYC).", "r²SCAN+rVV10 single point with band energies, 2 runs (10 atoms, bands at 1 k-point): 14 s (64 k-points) and 15 s (100 k-points) on 4 vCPUs (AMD EPYC).", "HSE06 single point (10 atoms, 64 k-points): 31 s on 16 vCPUs (AMD EPYC).", "HSE06 single point, 2 runs (50 atoms, cell with vacuum): 4.2 min (3 k-points) and 5.3 min (4 k-points) on 16 vCPUs (AMD EPYC).", "Together these used 21 vCPU-hours.", "These runs were for 6 cuts of its faces together."]}}